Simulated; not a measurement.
{"formula": "Hg2GeSiP4", "space_group": "I-4", "property": "lattice thermal conductivity", "of": {"temperature_K": 300}, "method": {"name": "the phonons' Boltzmann equation with three-phonon, four-phonon and isotope scattering, and wave-like tunnelling between branches, on forces from r²SCAN", "program": "The DFT code, phono3py 4.13 and FourPhonon 1.3, with our own scripts for the force constants", "known_error": "In our test of r²SCAN near 300 K on 44 crystals that are bonded in three dimensions, it lay typically 13% above single crystals' measured values and 50% above polycrystals', and one in ten was off by a factor of 2."}, "notes": ["Ge and Si are ordered here on sites with like surroundings, over which a real sample may mix them at random. The conductivity is the ordered model's. Scattering by disorder is left out, so the disordered alloy's may be several times lower, above all where it mixes unlike masses.", "The conductivity is a mean over directions, for the perfect lattice as it is at 0 K, whether or not that survives to this temperature.", "The force constants were fitted to the forces in 178 randomly displaced supercells, with Born charges found by perturbation theory with r²SCAN.", "The strongest bonds set the cubic forces' share, which says little of a loosely held atom.", "The carriers' medians are weighted by the heat that each mode carries, and that of the free path needn't be the product of the other two. These medians follow whichever modes still carry the heat, so more scattering can raise them.", "Branches are counted from the lowest at each wavevector.", "The phonons' mesh has 1,210 wavevectors, and a listed mode's share of the heat is that of all its equivalent wavevectors together. The modes nearest Γ also stand for the longer waves that the mesh misses, so their shares, and those of the lowest frequencies, depend on the mesh. The four-phonon rates are sampled at random, so the lifetime and share of a mode that is scattered mostly that way can be far off.", "Tunnelling between branches is in the conductivity, and is left out of the shares of the heat and of the medians.", "The grains' walls are taken to scatter every phonon. The values by axis within one grain have the bulk crystal's tunnelling.", "An element's sites are numbered in the order in which the structure lists them.", "Wavevectors q are in the reciprocal axes of the conventional cell.", "The values leave out spin–orbit coupling."], "caution": "The crystal's structure or ground state is in some doubt; see the notes after the results.", "structure": {"cell": {"a": 5.691, "c": 10.748}, "sites": [["Hg", "2a", 0, 0, 0], ["Hg", "2c", 0, 0.5, 0.25], ["Ge", "2b", 0, 0, 0.5], ["Si", "2d", 0, 0.5, 0.75], ["P", "8g", 0.2124, 0.2562, 0.628]], "relaxed_in": "r²SCAN", "starting_structure": "a calculated one from the Open Quantum Materials Database"}, "values": {"conductivity_W_per_m_K": 2.5, "conductivity_by_axis_W_per_m_K": {"a": 2.6, "b": 2.6, "c": 2.3}, "isotopically_pure_conductivity_W_per_m_K": 2.5, "conductivity_in_100_nm_grains_W_per_m_K": 1.4, "conductivity_by_axis_within_one_100_nm_grain_W_per_m_K": {"a": 1.4, "b": 1.4, "c": 1.2}, "frequency_below_which_heat_is_carried_in_100_nm_grains_cm-1": {"50%": 51, "90%": 147}, "percent_of_heat_by_the_lowest_three_branches_in_100_nm_grains": 44, "lattice_thermal_diffusivity_mm2_per_s": 1.5, "isochoric_heat_capacity_MJ_per_m3_K": 1.67, "heat_carriers": {"median_free_path_nm": 80, "median_speed_km_per_s": 2.0, "median_lifetime_ps": 35, "percent_of_heat_capacity_that_carries_half_the_heat": 0.27}, "frequency_below_which_heat_is_carried_cm-1": {"50%": 29, "90%": 132}, "percent_of_heat_by_frequency_cm-1": {"0 to 20": 25, "20 to 40": 40, "40 to 60": 12, "60 to 80": 4, "80 to 100": 1, "100 to 120": 3, "120 to 140": 7, "140 to 160": 2, "160 to 180": 0, "180 to 200": 1, "over 200": 5}, "percent_of_heat_by_branch": {"1": 23, "2": 24, "3": 20, "4": 4, "5": 6, "6": 4, "7 to 24": 19}, "modes_that_carry_the_most_heat": [{"branch": 3, "at": "q = (1/11, 0, 0)", "equivalent_wavevectors": 4, "frequency_cm-1": 23, "speed_km_per_s": 4.2, "lifetime_ps": 100, "percent_of_heat": 10.0}, {"branch": 2, "at": "q = (1/11, 0, 0)", "equivalent_wavevectors": 4, "frequency_cm-1": 16, "speed_km_per_s": 2.7, "lifetime_ps": 180, "percent_of_heat": 7.2}, {"branch": 1, "at": "q = (1/11, 0, 1/5)", "equivalent_wavevectors": 8, "frequency_cm-1": 16, "speed_km_per_s": 1.8, "lifetime_ps": 150, "percent_of_heat": 5.4}, {"branch": 1, "at": "q = (1/11, 1/11, 0)", "equivalent_wavevectors": 4, "frequency_cm-1": 16, "speed_km_per_s": 2.0, "lifetime_ps": 190, "percent_of_heat": 3.7}, {"branch": 3, "at": "q = (1/11, 0, 1/5)", "equivalent_wavevectors": 8, "frequency_cm-1": 35, "speed_km_per_s": 3.0, "lifetime_ps": 35, "percent_of_heat": 3.4}, {"branch": 2, "at": "q = (0, 0, 1/5)", "equivalent_wavevectors": 2, "frequency_cm-1": 18, "speed_km_per_s": 2.6, "lifetime_ps": 140, "percent_of_heat": 3.1}, {"branch": 1, "at": "q = (0, 0, 1/5)", "equivalent_wavevectors": 2, "frequency_cm-1": 18, "speed_km_per_s": 2.6, "lifetime_ps": 140, "percent_of_heat": 3.1}, {"branch": 2, "at": "q = (1/11, 1/11, 1/5)", "equivalent_wavevectors": 8, "frequency_cm-1": 23, "speed_km_per_s": 2.0, "lifetime_ps": 71, "percent_of_heat": 2.6}], "heat_capacity_weighted_anharmonic_linewidth_percent_of_frequency": 1.2, "cubic_forces_at_classical_thermal_displacements_percent_of_harmonic": 18, "four_phonon_percent_of_heat_carrying_phonons_scattering": 27, "tunnelling_percent_of_conductivity": 2}, "ground_state": {"method": "r²SCAN", "program": "dft", "energy_above_hull_meV_per_atom": 4, "magnetic_order": "none"}, "notes_on_the_results": {"notes": ["The conductivity would be 53% higher without four-phonon scattering, and unchanged in the relaxation-time approximation.", "Our own correction for the longest sound waves, which phono3py's mesh samples poorly, gives 18% of the conductivity.", "Tunnelling isn't calculated again for the mean values without four-phonon scattering, with one isotope of each element and in grains, but is held at 0.06 W/(m K).", "By the fitted force constants, the lowest optical mode at Γ is 42 cm⁻¹, moving the atoms mostly perpendicular to c, with 89% of its kinetic energy on Hg (47% on Hg2 and 43% on Hg1); and the lowest mode of the waves that double the cell, at the zone-boundary point q = (0, 0, 1), is 35 cm⁻¹, moving the atoms mostly perpendicular to c, with 93% of its kinetic energy on Hg (48% on Hg2 and 45% on Hg1). Under 40 cm⁻¹ the fit can be off by tens of cm⁻¹, and can hide a weak instability.", "A separate calculation of its harmonic spectrum, by frozen waves, found no imaginary mode at its own wavevectors.", "The remaining notes are on the crystal's structure and ground state.", "Without spin–orbit coupling, a narrow gap in r²SCAN of a compound of Sb, Te, Hg or Tl can be too wide as well as too narrow."]}, "run_times": {"this_property": ["Drawing of randomly displaced supercells: 1 s on 4 vCPUs (AMD EPYC).", "r²SCAN single point, 66 runs: from 7 s (40 atoms, 2×2×2 k-mesh) to 17 s (40 atoms, 12 k-points) on 16 vCPUs (AMD EPYC), summing to 11 min.", "r²SCAN single point, 116 runs: from 12 s (24 atoms, 12 k-points) to 35 s (32 atoms, 12 k-points) on 4 vCPUs (AMD EPYC), summing to 42 min.", "r²SCAN DFPT permittivity and Born charges with their ground state (8 atoms, 128 k-points, 432-point k-mesh for the density and further k-points of its own for the field's response): 77 s on 16 vCPUs (AMD EPYC).", "phono3py and FourPhonon, phonon Boltzmann transport with three-phonon scattering and randomly sampled four-phonon processes, after a fit of force constants to given forces (8 atoms, 1,210 three-phonon q-points): 2.7 min on 16 vCPUs (AMD EPYC).", "Together these used 6.9 vCPU-hours."]}}